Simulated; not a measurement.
{"material": "monolayer WSSe (S side down) on Tl(10-10)", "family": "contacts to monolayer semiconductors", "design": {"channel": "S-down-WSSe", "contact": "Tl", "face": "(10-10)"}, "system": "monolayer WSSe (S side down) on Tl(10-10)", "channel": "WSSe (S side down)", "contact": "Tl", "contact_structure": "hcp", "contact_face": "(10-10)", "method": "One unstrained sheet on a slab of the contact, relaxed in r²SCAN+rVV10 by our DFT code, with 0.1 eV of Gaussian smearing, from a structure that the learned potential PET-MAD had chosen and relaxed. The free sheet's HSE06 band edges, with spin–orbit shifts from r²SCAN in VASP, are placed by the electrostatic potential at the sheet's innermost atoms. The values are the cells' weighted mean.", "check_against_measurements": {"summary": "Against published spectra of 18 monolayers on clean conductors (such as those of Bruix et al.), hole barriers were 0.20 eV off (root mean square, and 0.64 at worst), and the change from one channel to another 0.13 eV off, while three monolayer transistors' electron barriers (Xing et al. and Liu et al.) were 0.16 to 0.63 eV under the calculated ones. The change from one contact to another is much less sure: in those spectra it was 0.23 eV off, no better than predicting no change (0.20), and in devices, mostly of thicker flakes that were calculated as one sheet, it was 0.34 eV off against 0.42, a gain that rests on one laboratory's series, with only 5 of 14 large calculated changes measured at half their size or more. One more measured contact gave no result, as its relaxation didn't settle. A later comparison, with one spectrum each of MoSSe, WSSe, PtTe₂, phosphorene, arsenene and PbI₂ (such as that of Sakano et al.), was worse: their hole barriers were 0.38 eV off (0.73 for phosphorene), and a change of channel 0.41 eV, against 0.73 for predicting none. Beyond those, only the dichalcogenides of Mo and W, PtSe₂, InSe and GaSe were compared. The other properties, the metallic compounds and most of the other contacts weren't.", "properties": {"electron barrier": {"bar": "missed, with an error of 0.23 eV in a change of contact in spectra, against 0.20 for predicting no change, though it met the bar in devices and, over all the spectra, for a change of channel", "least_change_taken_as_resolved": "0.45 eV"}, "hole barrier": {"bar": "missed, with an error of 0.23 eV in a change of contact in spectra, against 0.20 for predicting no change, though it met the bar in devices and, over all the spectra, for a change of channel", "least_change_taken_as_resolved": "0.45 eV"}}, "failed": {"a barrier's change between two contacts, against spectra": "an error in a change of 0.23 eV, against a bar of 0.40 and 0.20 for predicting no change, though it beat that against devices"}}, "limits": "This is an ideal, clean and static contact to an undoped sheet, unlike a metal that is evaporated straight onto one. The free sheet's edges are moved rigidly, which leaves out the contact's screening of the gap and the mixing of their states. Barriers read from transistors can be far lower. Only pure Fe, Co and Ni have spin, and no charge density wave is looked for, though a contact's free top layer can relax into one. The sheet can shift one thin slab's work function by up to about 0.3 eV.", "notes": ["its edges are moved with the potential at its middle, so once carriers enter a band that lies on one side, the barriers can be off by about 0.3 eV"], "definitions": "The electron barrier is the sheet's conduction edge less the Fermi level, and the hole barrier the Fermi level less its valence edge. The spacing is between the two facing planes of atoms. The work of separation parts the two without letting either relax.", "free_sheet": {"structure": "Janus 2H", "lattice_A": [3.233, 3.233], "ionisation_energy_eV": 5.964, "electron_affinity_eV": 4.034}, "values": {"electron_barrier_eV": 0.236, "hole_barrier_eV": 1.694, "work_function_of_slab_underside_eV": 3.641, "vacuum_level_change_on_adding_sheet_eV": -0.043, "rigid_work_of_separation_J_per_m2": 0.417, "spacing_between_outer_planes_A": 2.982}, "cells": [{"contact_thickness": "6 planes", "contact_strains": [0.0281, -0.023], "area_A2": 153.88, "weight": 0.5, "values": {"electron_barrier_eV": 0.264, "hole_barrier_eV": 1.666, "work_function_of_slab_underside_eV": 3.675, "vacuum_level_change_on_adding_sheet_eV": -0.048, "rigid_work_of_separation_J_per_m2": 0.436, "spacing_between_outer_planes_A": 2.973}, "largest_force_eV_per_A": 0.03, "structure_from_learned_potential": {"cell_A": [[-3.233, 11.199, 0.0], [-11.315, -8.4, 0.0], [0.0, 0.0, 26.713]], "symbols": ["W", "S", "Se", "W", "S", "Se", "W", "S", "Se", "W", "S", "Se", "W", "S", "Se", "W", "S", "Se", "W", "S", "Se", "W", "S", "Se", "W", "S", "Se", "W", "S", "Se", "W", "S", "Se", "W", "S", "Se", "W", "S", "Se", "W", "S", "Se", "W", "S", "Se", "W", "S", "Se", "W", "S", "Se", "Tl", "Tl", "Tl", "Tl", "Tl", "Tl", "Tl", "Tl", "Tl", "Tl", "Tl", "Tl", "Tl", "Tl", "Tl", "Tl", "Tl", "Tl", "Tl", "Tl", "Tl", "Tl", "Tl", "Tl", "Tl", "Tl", "Tl", "Tl", "Tl", "Tl", "Tl", "Tl", "Tl", "Tl", "Tl", "Tl", "Tl", "Tl", "Tl", "Tl", "Tl", "Tl", "Tl", "Tl", "Tl", "Tl", "Tl", "Tl"], "positions_A": [[-12.508, 3.868, 18.013], [-12.513, 5.737, 16.493], [-12.512, 5.737, 19.71], [-14.137, 6.666, 18.013], [-14.13, 8.534, 16.494], [-14.129, 8.536, 19.712], [-15.745, 9.475, 18.015], [-15.744, 11.336, 16.476], [-15.746, 11.339, 19.714], [-10.896, 6.676, 18.008], [-10.9, 8.535, 16.469], [-10.891, 8.538, 19.709], [-12.51, 9.465, 18.011], [-12.515, 11.334, 16.493], [-12.511, 11.338, 19.705], [-14.136, 12.274, 18.008], [-14.132, 14.134, 16.472], [-14.126, 14.136, 19.71], [-7.662, 6.665, 18.005], [-7.664, 8.532, 16.48], [-7.666, 8.536, 19.701], [-9.285, 9.472, 17.999], [-9.279, 11.336, 16.467], [-9.278, 11.335, 19.702], [-10.892, 12.27, 18.004], [-10.896, 14.134, 16.475], [-10.896, 14.136, 19.703], [-12.516, 15.065, 18.003], [-12.516, 16.935, 16.482], [-12.512, 16.934, 19.703], [-6.047, 9.471, 18.007], [-6.046, 11.335, 16.471], [-6.05, 11.335, 19.705], [-7.664, 12.265, 18.001], [-7.659, 14.139, 16.484], [-7.666, 14.134, 19.702], [-9.283, 15.073, 18.004], [-9.28, 16.935, 16.469], [-9.282, 16.934, 19.708], [-2.814, 9.464, 18.009], [-2.813, 11.336, 16.496], [-2.817, 11.336, 19.707], [-4.437, 12.273, 18.007], [-4.429, 14.135, 16.473], [-4.433, 14.133, 19.713], [-6.042, 15.068, 18.01], [-6.042, 16.938, 16.49], [-6.049, 16.935, 19.709], [-7.669, 17.868, 18.006], [-7.661, 19.734, 16.479], [-7.668, 19.734, 19.706], [-3.097, 4.597, 13.549], [-0.034, 0.032, 13.47], [-5.901, 2.474, 13.633], [-2.854, -2.078, 13.633], [-8.737, 0.355, 13.469], [-5.705, -4.169, 13.578], [-11.554, -1.734, 13.556], [-8.533, -6.26, 13.525], [-11.502, -5.066, 13.09], [-11.657, 1.599, 13.105], [-2.981, 1.23, 13.0], [-3.175, 7.903, 12.962], [-5.787, -0.836, 13.044], [-6.026, 5.794, 13.083], [-8.616, -2.953, 13.024], [-8.825, 3.687, 13.005], [-12.932, -2.8, 10.513], [-9.901, -7.35, 10.513], [-4.445, 3.5, 10.513], [-1.414, -1.05, 10.513], [-7.274, 1.4, 10.513], [-4.243, -3.15, 10.513], [-10.103, -0.7, 10.513], [-7.072, -5.25, 10.513], [-10.002, -4.025, 10.017], [-10.204, 2.625, 10.017], [-1.516, 2.275, 10.017], [-13.033, 0.525, 10.017], [-4.344, 0.175, 10.017], [-4.546, 6.825, 10.017], [-7.173, -1.925, 10.017], [-7.375, 4.725, 10.017], [-11.518, -1.75, 7.601], [-8.487, -6.3, 7.601], [-3.031, 4.55, 7.601], [-11.316, -8.4, 7.601], [-5.86, 2.45, 7.601], [-2.829, -2.1, 7.601], [-8.689, 0.35, 7.601], [-5.658, -4.2, 7.601], [-8.588, -2.975, 7.0], [-8.79, 3.675, 7.0], [-11.416, -5.075, 7.0], [-11.619, 1.575, 7.0], [-2.93, 1.225, 7.0], [-3.132, 7.875, 7.0], [-5.759, -0.875, 7.0], [-5.961, 5.775, 7.0]]}, "structure_after_dft": {"cell_A": [[-3.233, 11.199, 0.0], [-11.315, -8.4, 0.0], [0.0, 0.0, 26.713]], "symbols": ["W", "S", "Se", "W", "S", "Se", "W", "S", "Se", "W", "S", "Se", "W", "S", "Se", "W", "S", "Se", "W", "S", "Se", "W", "S", "Se", "W", "S", "Se", "W", "S", "Se", "W", "S", "Se", "W", "S", "Se", "W", "S", "Se", "W", "S", "Se", "W", "S", "Se", "W", "S", "Se", "W", "S", "Se", "Tl", "Tl", "Tl", "Tl", "Tl", "Tl", "Tl", "Tl", "Tl", "Tl", "Tl", "Tl", "Tl", "Tl", "Tl", "Tl", "Tl", "Tl", "Tl", "Tl", "Tl", "Tl", "Tl", "Tl", "Tl", "Tl", "Tl", "Tl", "Tl", "Tl", "Tl", "Tl", "Tl", "Tl", "Tl", "Tl", "Tl", "Tl", "Tl", "Tl", "Tl", "Tl", "Tl", "Tl", "Tl", "Tl", "Tl", "Tl"], "positions_A": [[-12.507, 3.873, 18.022], [-12.513, 5.739, 16.491], [-12.508, 5.739, 19.723], [-14.13, 6.669, 18.022], [-14.128, 8.535, 16.494], [-14.129, 8.539, 19.724], [-15.744, 9.476, 18.022], [-15.742, 11.336, 16.474], [-15.744, 11.34, 19.723], [-10.894, 6.675, 18.013], [-10.896, 8.537, 16.467], [-10.888, 8.539, 19.715], [-12.509, 9.466, 18.019], [-12.518, 11.333, 16.495], [-12.509, 11.338, 19.716], [-14.132, 12.274, 18.017], [-14.132, 14.138, 16.472], [-14.124, 14.139, 19.719], [-7.661, 6.669, 18.005], [-7.662, 8.536, 16.473], [-7.663, 8.536, 19.706], [-9.28, 9.472, 18.004], [-9.281, 11.342, 16.463], [-9.276, 11.338, 19.705], [-10.893, 12.272, 18.009], [-10.895, 14.135, 16.469], [-10.892, 14.137, 19.71], [-12.512, 15.067, 18.01], [-12.516, 16.936, 16.477], [-12.509, 16.937, 19.71], [-6.046, 9.472, 18.009], [-6.04, 11.337, 16.467], [-6.049, 11.336, 19.711], [-7.661, 12.269, 18.002], [-7.657, 14.141, 16.475], [-7.666, 14.136, 19.708], [-9.28, 15.072, 18.004], [-9.277, 16.938, 16.466], [-9.278, 16.937, 19.708], [-2.81, 9.466, 18.017], [-2.807, 11.338, 16.501], [-2.817, 11.337, 19.718], [-4.433, 12.275, 18.014], [-4.428, 14.139, 16.474], [-4.432, 14.137, 19.721], [-6.043, 15.07, 18.015], [-6.039, 16.941, 16.486], [-6.05, 16.936, 19.716], [-7.664, 17.872, 18.008], [-7.659, 19.74, 16.476], [-7.666, 19.737, 19.714], [-3.072, 4.556, 13.496], [-0.052, 0.028, 13.43], [-5.916, 2.458, 13.562], [-2.853, -2.082, 13.551], [-8.71, 0.373, 13.437], [-5.707, -4.144, 13.524], [-11.559, -1.707, 13.52], [-8.496, -6.29, 13.514], [-11.441, -5.051, 12.917], [-11.658, 1.598, 12.967], [-2.978, 1.243, 12.913], [-3.17, 7.88, 12.904], [-5.786, -0.858, 12.891], [-6.011, 5.789, 12.94], [-8.64, -2.967, 12.915], [-8.816, 3.706, 12.879], [-12.932, -2.8, 10.612], [-9.901, -7.35, 10.612], [-4.445, 3.5, 10.612], [-1.414, -1.05, 10.612], [-7.274, 1.4, 10.612], [-4.243, -3.15, 10.612], [-10.103, -0.7, 10.612], [-7.072, -5.25, 10.612], [-10.002, -4.025, 9.948], [-10.204, 2.625, 9.948], [-1.516, 2.275, 9.948], [-13.033, 0.525, 9.948], [-4.344, 0.175, 9.948], [-4.546, 6.825, 9.948], [-7.173, -1.925, 9.948], [-7.375, 4.725, 9.948], [-11.518, -1.75, 7.69], [-8.487, -6.3, 7.69], [-3.031, 4.55, 7.69], [-11.316, -8.4, 7.69], [-5.86, 2.45, 7.69], [-2.829, -2.1, 7.69], [-8.689, 0.35, 7.69], [-5.658, -4.2, 7.69], [-8.588, -2.975, 7.044], [-8.79, 3.675, 7.044], [-11.416, -5.075, 7.044], [-11.619, 1.575, 7.044], [-2.93, 1.225, 7.044], [-3.132, 7.875, 7.044], [-5.759, -0.875, 7.044], [-5.961, 5.775, 7.044]]}}, {"contact_thickness": "8 planes", "contact_strains": [0.0281, -0.023], "area_A2": 153.88, "weight": 0.5, "values": {"electron_barrier_eV": 0.208, "hole_barrier_eV": 1.722, "work_function_of_slab_underside_eV": 3.607, "vacuum_level_change_on_adding_sheet_eV": -0.039, "rigid_work_of_separation_J_per_m2": 0.398, "spacing_between_outer_planes_A": 2.991}, "largest_force_eV_per_A": 0.023, "structure_from_learned_potential": {"cell_A": [[-3.233, 11.199, 0.0], [-11.315, -8.4, 0.0], [0.0, 0.0, 29.844]], "symbols": ["W", "S", "Se", "W", "S", "Se", "W", "S", "Se", "W", "S", "Se", "W", "S", "Se", "W", "S", "Se", "W", "S", "Se", "W", "S", "Se", "W", "S", "Se", "W", "S", "Se", "W", "S", "Se", "W", "S", "Se", "W", "S", "Se", "W", "S", "Se", "W", "S", "Se", "W", "S", "Se", "W", "S", "Se", "Tl", "Tl", "Tl", "Tl", "Tl", "Tl", "Tl", "Tl", "Tl", "Tl", "Tl", "Tl", "Tl", "Tl", "Tl", "Tl", "Tl", "Tl", "Tl", "Tl", "Tl", "Tl", "Tl", "Tl", "Tl", "Tl", "Tl", "Tl", "Tl", "Tl", "Tl", "Tl", "Tl", "Tl", "Tl", "Tl", "Tl", "Tl", "Tl", "Tl", "Tl", "Tl", "Tl", "Tl", "Tl", "Tl", "Tl", "Tl", "Tl", "Tl", "Tl", "Tl", "Tl", "Tl", "Tl", "Tl", "Tl", "Tl", "Tl", "Tl", "Tl", "Tl", "Tl", "Tl"], "positions_A": [[-12.502, 3.833, 21.142], [-12.508, 5.702, 19.624], [-12.507, 5.701, 22.841], [-14.131, 6.632, 21.143], [-14.125, 8.499, 19.624], [-14.124, 8.501, 22.843], [-15.74, 9.441, 21.145], [-15.739, 11.301, 19.606], [-15.742, 11.304, 22.844], [-10.892, 6.64, 21.139], [-10.897, 8.499, 19.598], [-10.887, 8.503, 22.84], [-12.505, 9.43, 21.141], [-12.51, 11.299, 19.623], [-12.505, 11.303, 22.835], [-14.131, 12.239, 21.139], [-14.127, 14.098, 19.601], [-14.121, 14.101, 22.841], [-7.656, 6.63, 21.134], [-7.659, 8.497, 19.612], [-7.66, 8.501, 22.829], [-9.281, 9.436, 21.129], [-9.274, 11.299, 19.594], [-9.273, 11.3, 22.831], [-10.886, 12.235, 21.132], [-10.892, 14.099, 19.604], [-10.89, 14.101, 22.831], [-12.512, 15.029, 21.133], [-12.511, 16.899, 19.613], [-12.506, 16.898, 22.833], [-6.041, 9.437, 21.135], [-6.041, 11.301, 19.599], [-6.046, 11.3, 22.834], [-7.66, 12.23, 21.129], [-7.654, 14.104, 19.612], [-7.661, 14.099, 22.83], [-9.278, 15.039, 21.132], [-9.276, 16.901, 19.596], [-9.276, 16.899, 22.837], [-2.809, 9.43, 21.139], [-2.808, 11.301, 19.627], [-2.813, 11.301, 22.836], [-4.432, 12.24, 21.136], [-4.422, 14.102, 19.6], [-4.428, 14.099, 22.843], [-6.036, 15.033, 21.139], [-6.037, 16.904, 19.621], [-6.045, 16.9, 22.838], [-7.664, 17.834, 21.135], [-7.655, 19.699, 19.606], [-7.662, 19.7, 22.836], [-3.109, 4.603, 16.695], [-0.044, 0.028, 16.626], [-5.908, 2.479, 16.772], [-2.871, -2.075, 16.78], [-8.757, 0.368, 16.621], [-5.72, -4.161, 16.732], [-11.571, -1.726, 16.714], [-8.55, -6.251, 16.672], [-11.524, -5.07, 16.253], [-11.672, 1.607, 16.256], [-2.991, 1.224, 16.128], [-3.197, 7.9, 16.092], [-5.809, -0.825, 16.204], [-6.041, 5.795, 16.245], [-8.633, -2.947, 16.168], [-8.836, 3.695, 16.138], [-12.932, -2.8, 13.692], [-9.901, -7.35, 13.692], [-4.445, 3.5, 13.692], [-1.414, -1.05, 13.692], [-7.274, 1.4, 13.692], [-4.243, -3.15, 13.692], [-10.103, -0.7, 13.692], [-7.072, -5.25, 13.692], [-10.002, -4.025, 13.058], [-10.204, 2.625, 13.058], [-1.516, 2.275, 13.058], [-13.033, 0.525, 13.058], [-4.344, 0.175, 13.058], [-4.546, 6.825, 13.058], [-7.173, -1.925, 13.058], [-7.375, 4.725, 13.058], [-11.518, -1.75, 10.77], [-8.487, -6.3, 10.77], [-3.031, 4.55, 10.77], [-11.316, -8.4, 10.77], [-5.86, 2.45, 10.77], [-2.829, -2.1, 10.77], [-8.689, 0.35, 10.77], [-5.658, -4.2, 10.77], [-8.588, -2.975, 10.05], [-8.79, 3.675, 10.05], [-11.416, -5.075, 10.05], [-11.619, 1.575, 10.05], [-2.93, 1.225, 10.05], [-3.132, 7.875, 10.05], [-5.759, -0.875, 10.05], [-5.961, 5.775, 10.05], [-10.103, -0.7, 7.793], [-7.072, -5.25, 7.793], [-12.932, -2.8, 7.793], [-9.901, -7.35, 7.793], [-4.445, 3.5, 7.793], [-1.414, -1.05, 7.793], [-7.274, 1.4, 7.793], [-4.243, -3.15, 7.793], [-7.173, -1.925, 7.0], [-7.375, 4.725, 7.0], [-10.002, -4.025, 7.0], [-10.204, 2.625, 7.0], [-1.516, 2.275, 7.0], [-13.033, 0.525, 7.0], [-4.344, 0.175, 7.0], [-4.546, 6.825, 7.0]]}, "structure_after_dft": {"cell_A": [[-3.233, 11.199, 0.0], [-11.315, -8.4, 0.0], [0.0, 0.0, 29.844]], "symbols": ["W", "S", "Se", "W", "S", "Se", "W", "S", "Se", "W", "S", "Se", "W", "S", "Se", "W", "S", "Se", "W", "S", "Se", "W", "S", "Se", "W", "S", "Se", "W", "S", "Se", "W", "S", "Se", "W", "S", "Se", "W", "S", "Se", "W", "S", "Se", "W", "S", "Se", "W", "S", "Se", "W", "S", "Se", "Tl", "Tl", "Tl", "Tl", "Tl", "Tl", "Tl", "Tl", "Tl", "Tl", "Tl", "Tl", "Tl", "Tl", "Tl", "Tl", "Tl", "Tl", "Tl", "Tl", "Tl", "Tl", "Tl", "Tl", "Tl", "Tl", "Tl", "Tl", "Tl", "Tl", "Tl", "Tl", "Tl", "Tl", "Tl", "Tl", "Tl", "Tl", "Tl", "Tl", "Tl", "Tl", "Tl", "Tl", "Tl", "Tl", "Tl", "Tl", "Tl", "Tl", "Tl", "Tl", "Tl", "Tl", "Tl", "Tl", "Tl", "Tl", "Tl", "Tl", "Tl", "Tl", "Tl", "Tl"], "positions_A": [[-12.501, 3.838, 21.214], [-12.515, 5.703, 19.683], [-12.504, 5.706, 22.913], [-14.13, 6.632, 21.216], [-14.124, 8.495, 19.685], [-14.124, 8.502, 22.915], [-15.738, 9.44, 21.211], [-15.739, 11.302, 19.666], [-15.742, 11.303, 22.913], [-10.892, 6.637, 21.2], [-10.9, 8.498, 19.653], [-10.881, 8.503, 22.9], [-12.506, 9.428, 21.209], [-12.52, 11.293, 19.687], [-12.502, 11.303, 22.903], [-14.131, 12.236, 21.21], [-14.132, 14.097, 19.664], [-14.118, 14.102, 22.91], [-7.658, 6.631, 21.184], [-7.66, 8.501, 19.653], [-7.66, 8.5, 22.883], [-9.279, 9.434, 21.184], [-9.28, 11.301, 19.643], [-9.271, 11.3, 22.885], [-10.889, 12.235, 21.191], [-10.899, 14.098, 19.65], [-10.886, 14.101, 22.889], [-12.511, 15.028, 21.196], [-12.518, 16.894, 19.662], [-12.502, 16.9, 22.892], [-6.04, 9.438, 21.188], [-6.035, 11.303, 19.648], [-6.05, 11.3, 22.891], [-7.658, 12.232, 21.181], [-7.65, 14.106, 19.656], [-7.664, 14.098, 22.884], [-9.278, 15.035, 21.181], [-9.274, 16.902, 19.642], [-9.278, 16.898, 22.886], [-2.807, 9.431, 21.207], [-2.8, 11.304, 19.694], [-2.814, 11.302, 22.908], [-4.43, 12.238, 21.201], [-4.421, 14.103, 19.661], [-4.433, 14.099, 22.908], [-6.037, 15.036, 21.198], [-6.032, 16.91, 19.674], [-6.05, 16.902, 22.9], [-7.662, 17.835, 21.19], [-7.65, 19.704, 19.659], [-7.667, 19.699, 22.896], [-3.037, 4.521, 16.671], [-0.032, 0.016, 16.61], [-5.877, 2.435, 16.712], [-2.83, -2.091, 16.709], [-8.69, 0.364, 16.618], [-5.674, -4.167, 16.694], [-11.532, -1.713, 16.684], [-8.457, -6.336, 16.684], [-11.402, -5.063, 15.963], [-11.637, 1.581, 15.962], [-2.954, 1.221, 15.914], [-3.142, 7.861, 15.922], [-5.767, -0.88, 15.947], [-5.972, 5.774, 15.96], [-8.604, -2.99, 15.951], [-8.772, 3.685, 15.898], [-12.932, -2.8, 13.753], [-9.901, -7.35, 13.753], [-4.445, 3.5, 13.753], [-1.414, -1.05, 13.753], [-7.274, 1.4, 13.753], [-4.243, -3.15, 13.753], [-10.103, -0.7, 13.753], [-7.072, -5.25, 13.753], [-10.002, -4.025, 12.909], [-10.204, 2.625, 12.909], [-1.516, 2.275, 12.909], [-13.033, 0.525, 12.909], [-4.344, 0.175, 12.909], [-4.546, 6.825, 12.909], [-7.173, -1.925, 12.909], [-7.375, 4.725, 12.909], [-11.518, -1.75, 10.834], [-8.487, -6.3, 10.834], [-3.031, 4.55, 10.834], [-11.316, -8.4, 10.834], [-5.86, 2.45, 10.834], [-2.829, -2.1, 10.834], [-8.689, 0.35, 10.834], [-5.658, -4.2, 10.834], [-8.588, -2.975, 9.934], [-8.79, 3.675, 9.934], [-11.416, -5.075, 9.934], [-11.619, 1.575, 9.934], [-2.93, 1.225, 9.934], [-3.132, 7.875, 9.934], [-5.759, -0.875, 9.934], [-5.961, 5.775, 9.934], [-10.103, -0.7, 7.866], [-7.072, -5.25, 7.866], [-12.932, -2.8, 7.866], [-9.901, -7.35, 7.866], [-4.445, 3.5, 7.866], [-1.414, -1.05, 7.866], [-7.274, 1.4, 7.866], [-4.243, -3.15, 7.866], [-7.173, -1.925, 6.965], [-7.375, 4.725, 6.965], [-10.002, -4.025, 6.965], [-10.204, 2.625, 6.965], [-1.516, 2.275, 6.965], [-13.033, 0.525, 6.965], [-4.344, 0.175, 6.965], [-4.546, 6.825, 6.965]]}}], "notes_on_the_results": {"notes": ["the sheet is polar, so its ionisation energy and affinity are those of the side that faces the contact; on the free sheet's far side the vacuum level differs from that side's by −0.71 eV, in r²SCAN", "in the slab's own method the sheet's conduction edge lies at +0.09 eV from the Fermi level, so with 0.1 eV of smearing electrons enter that band and hold the Fermi level there; the electron barrier uses HSE06's edge with its spin–orbit shift, which lies at +0.14 eV from that one"]}, "run_times": ["starting structure from the learned potential PET-MAD, 2 runs (99 to 115 atoms): 74 to 84 s each on 16 vCPUs (AMD EPYC, Intel Xeon).", "r²SCAN+rVV10 relaxation in our DFT code, 2 runs (99 to 115 atoms): 365 to 548 s each on 60 vCPUs (AMD EPYC, Intel Xeon).", "r²SCAN+rVV10 single point in our DFT code, 2 runs (99 to 115 atoms): 170 to 191 s each on 60 vCPUs (AMD EPYC).", "r²SCAN+rVV10 single points on the whole and its two parts in our DFT code, 2 runs (99 to 115 atoms): 231 to 243 s each on 60 vCPUs (Intel Xeon)."]}